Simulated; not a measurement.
{"formula": "NiGa2O4", "space_group": "Imma", "property": "lattice thermal conductivity", "of": {"temperature_K": 600}, "method": {"name": "the phonons' Boltzmann equation with three-phonon, four-phonon and isotope scattering but none by spins, and wave-like tunnelling between branches, on forces from r²SCAN+U", "program": "The DFT code, phono3py 4.13 and FourPhonon 1.3, with our own scripts for the force constants", "known_error": "In our test of r²SCAN near 300 K on 44 crystals that are bonded in three dimensions, it lay typically 13% above single crystals' measured values and 50% above polycrystals', and one in ten was off by a factor of 2. None of those was a metal or a magnet, or held hydrogen."}, "notes": ["The crystal is taken as perfectly ordered, and any mixing of its elements on one kind of site, as in a solid solution, would usually lower the conductivity, and greatly if their masses differ widely.", "The conductivity is a mean over directions, for the perfect lattice as it is at 0 K, whether or not that survives to this temperature.", "The force constants were fitted to the forces in 50 randomly displaced supercells, with Born charges found by perturbation theory with PBEsol+U, on the crystal as relaxed in that, with a U of 6.2 eV on Ni.", "The forces are those of the antiferromagnetic state that was calculated, at 0 K. Heat that the spins carry is left out, and so is their scattering of phonons. That scattering would lower the lattice's part, above all where the spins are disordered. In our test at 300 K, MnF₂, MnO and MnTe, and NiO and Fe₂O₃ with a U, came out at 0.7 to 1.4 times their measured conductivities, but Cr₂O₃ at 3.4 times.", "The strongest bonds set the cubic forces' share, which says little of a loosely held atom.", "The carriers' medians are weighted by the heat that each mode carries, and that of the free path needn't be the product of the other two. These medians follow whichever modes still carry the heat, so more scattering can raise them.", "Branches are counted from the lowest at each wavevector.", "The phonons' mesh has 630 wavevectors, and a listed mode's share of the heat is that of all its equivalent wavevectors together. The modes nearest Γ also stand for the longer waves that the mesh misses, so their shares, and those of the lowest frequencies, depend on the mesh.", "Tunnelling between branches is in the conductivity, and is left out of the shares of the heat and of the medians.", "The grains' walls are taken to scatter every phonon. The values by axis within one grain have the bulk crystal's tunnelling.", "An element's sites are numbered in the order in which the structure lists them.", "The heat capacity and the diffusivity too are the vibrations' alone.", "Wavevectors q are in the reciprocal axes of the conventional cell.", "The remaining notes are on the crystal's structure and ground state.", "In our tests on oxides of divalent Mn or Ni, the gap in r²SCAN with a U was mostly too narrow, by up to 1.8 eV.", "r²SCAN+U can choose the wrong magnetic order, or give one to a crystal that really has none."], "caution": "The crystal's structure or ground state is in some doubt; see the notes after the results.", "structure": {"cell": {"a": 5.79, "b": 5.909, "c": 8.256}, "sites": [["Ni", "4c", 0.25, 0.25, 0.25], ["Ga", "4a", 0, 0, 0], ["Ga", "4e", 0, 0.25, 0.6328], ["O", "8h", 0, 0.0066, 0.2369], ["O", "8i", 0.2352, 0.25, 0.0005]], "relaxed_in": "r²SCAN+U (U = 2.4 eV on Ni)", "starting_structure": "a calculated one from the Materials Project"}, "values": {"conductivity_W_per_m_K": 15, "conductivity_by_axis_W_per_m_K": {"a": 15, "b": 15, "c": 16}, "isotopically_pure_conductivity_W_per_m_K": 15, "conductivity_in_100_nm_grains_W_per_m_K": 8.1, "conductivity_by_axis_within_one_100_nm_grain_W_per_m_K": {"a": 7.8, "b": 8.5, "c": 8.1}, "frequency_below_which_heat_is_carried_in_100_nm_grains_cm-1": {"50%": 105, "90%": 265}, "percent_of_heat_by_the_lowest_three_branches_in_100_nm_grains": 73, "lattice_thermal_diffusivity_mm2_per_s": 4.0, "isochoric_heat_capacity_MJ_per_m3_K": 3.79, "heat_carriers": {"median_free_path_nm": 85, "median_speed_km_per_s": 4.0, "median_lifetime_ps": 18, "percent_of_heat_capacity_that_carries_half_the_heat": 0.45}, "frequency_below_which_heat_is_carried_cm-1": {"50%": 74, "90%": 185}, "percent_of_heat_by_frequency_cm-1": {"0 to 50": 29, "50 to 100": 38, "100 to 150": 19, "150 to 200": 4, "200 to 250": 3, "250 to 300": 2, "over 300": 4}, "percent_of_heat_by_branch": {"1": 23, "2": 37, "3": 25, "4": 2, "5": 1, "6": 2, "7 to 42": 11}, "modes_that_carry_the_most_heat": [{"branch": 3, "at": "q = (1/9, 0, 0)", "equivalent_wavevectors": 2, "frequency_cm-1": 47, "speed_km_per_s": 7.2, "lifetime_ps": 78, "percent_of_heat": 3.7}, {"branch": 2, "at": "q = (0, 0, 1/5)", "equivalent_wavevectors": 2, "frequency_cm-1": 36, "speed_km_per_s": 4.3, "lifetime_ps": 120, "percent_of_heat": 3.0}, {"branch": 2, "at": "q = (0, 1/7, 0)", "equivalent_wavevectors": 2, "frequency_cm-1": 35, "speed_km_per_s": 4.3, "lifetime_ps": 120, "percent_of_heat": 2.9}, {"branch": 2, "at": "q = (1/9, 0, 0)", "equivalent_wavevectors": 2, "frequency_cm-1": 27, "speed_km_per_s": 4.2, "lifetime_ps": 170, "percent_of_heat": 2.8}, {"branch": 2, "at": "q = (1/9, 1/7, 0)", "equivalent_wavevectors": 4, "frequency_cm-1": 44, "speed_km_per_s": 4.2, "lifetime_ps": 79, "percent_of_heat": 2.8}, {"branch": 3, "at": "q = (1/9, 0, 1/5)", "equivalent_wavevectors": 4, "frequency_cm-1": 77, "speed_km_per_s": 7.3, "lifetime_ps": 26, "percent_of_heat": 2.8}, {"branch": 2, "at": "q = (1/9, 1/7, 1/5)", "equivalent_wavevectors": 8, "frequency_cm-1": 56, "speed_km_per_s": 4.2, "lifetime_ps": 43, "percent_of_heat": 2.8}, {"branch": 1, "at": "q = (1/9, 1/7, 0)", "equivalent_wavevectors": 4, "frequency_cm-1": 43, "speed_km_per_s": 4.2, "lifetime_ps": 74, "percent_of_heat": 2.6}], "heat_capacity_weighted_anharmonic_linewidth_percent_of_frequency": 2.4, "cubic_forces_at_classical_thermal_displacements_percent_of_harmonic": 22, "four_phonon_percent_of_heat_carrying_phonons_scattering": 7, "tunnelling_percent_of_conductivity": 4}, "ground_state": {"method": "r²SCAN+U", "program": "dft", "energy_above_hull_meV_per_atom": 6, "magnetic_order": "antiferromagnetic"}, "notes_on_the_results": {"notes": ["The conductivity would be 7% higher without four-phonon scattering, and unchanged in the relaxation-time approximation.", "Our own correction for the longest sound waves, which phono3py's mesh samples poorly, gives 16% of the conductivity.", "Tunnelling isn't calculated again for the mean values without four-phonon scattering, with one isotope of each element and in grains, but is held at 0.64 W/(m K).", "By the fitted force constants, the lowest optical mode at Γ is 147 cm⁻¹, with 75% of its kinetic energy on Ga (75% on Ga1) and 20% on Ni; and the lowest mode of the waves that double the cell, at q = (1/2, 0, 1/2), is 105 cm⁻¹, with 62% of its kinetic energy on Ga (43% on Ga1 and 19% on Ga2), 21% on O (12% on O1) and 17% on Ni.", "A separate calculation of its harmonic spectrum, by frozen waves, found no imaginary mode at its own wavevectors.", "The remaining notes are on the crystal's structure and ground state.", "The crystal lies 6 meV per atom above another structure of this formula, one from OQMD in space group P4_122."]}, "run_times": {"this_property": ["Drawing of randomly displaced supercells: 2 s on 4 vCPUs (AMD EPYC).", "r²SCAN+U single point, 54 runs (spin-polarised): from 18 s (84 atoms, 4 k-points) to 2.6 min (84 atoms, 12 k-points) on 16 vCPUs, summing to 45 min.", "PBEsol+U single point (28 atoms, 36 k-points, spin-polarised): 13 s on 4 vCPUs (AMD EPYC).", "PBEsol+U single point (28 atoms, 150 k-points, spin-polarised): 11 s on 16 vCPUs (AMD EPYC).", "PBEsol+U relaxation (28 atoms, 36 k-points, spin-polarised, 5 steps): 16 s on 16 vCPUs (AMD EPYC).", "PBEsol+U single point with band energies, 2 runs (28 atoms, 150 k-points, spin-polarised): 16 s (bands at 4 k-points) and 23 s (bands at 72 k-points) on 16 vCPUs (AMD EPYC).", "PBEsol+U DFPT permittivity and Born charges with their ground state (28 atoms, 72 k-points, 288-point k-mesh for the field's response in a reduced basis, spin-polarised): 9.1 min on 16 vCPUs (AMD EPYC).", "phono3py and FourPhonon, phonon Boltzmann transport with three-phonon scattering and randomly sampled four-phonon processes, after a fit of force constants to given forces (14 atoms, 630 three-phonon q-points): 5.8 min on 16 vCPUs (AMD EPYC).", "Together these used 16 vCPU-hours."]}}